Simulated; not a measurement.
{"formula": "Mg3Mn3(AsO4)4", "space_group": "P2_1/c", "property": "relaxed structure and formation energy", "method": {"name": "r²SCAN+U (U = 1.7 eV on Mn)", "program": "dft", "known_error": "On oxides and halides with a U in our tests, it missed measured formation enthalpies by 0.03 eV per atom and volumes by 1% on average. Its competing phases and elements may have used any of our builds. Put on one zero, their energies agreed within 0.13 meV per atom in nine of ten, but about one magnetic run in fifty ended in another state."}, "notes": ["A learned potential took the relaxation's first steps, and DFT finished it. No distortion of lower symmetry was looked for, except any that an order of spins or orbitals brings, so the crystal may be unstable against one.", "The hull is built from a list of measured and predicted phases of these elements, in the same method. Most of those were relaxed by a learned potential and then loosely by DFT, which in a few left the potential's cell as it was.", "The energies of the metals with a U, and of O₂, F₂ and Cl₂, each have a shift that is fitted to measured formation enthalpies.", "A label such as Mg1 counts that element's sites, in the structure's order.", "The formation energy is relative to hcp Mg, Mn's fitted energy, black As (not its usual form) and O₂'s fitted energy.", "Its gap is called direct or indirect in the zone of the magnetic cell, which is twice as large as the crystal's primitive cell and folds its bands.", "In our tests on oxides of divalent Mn or Ni, the gap in r²SCAN with a U was mostly too narrow, by up to 1.8 eV.", "r²SCAN+U can choose the wrong magnetic order, or give one to a crystal that really has none."], "values": {"formation_energy_eV_per_atom": -2.032, "energy_above_hull_meV_per_atom": 39, "band_gap_eV": 2.6, "gap_is_direct": true, "least_direct_gap_eV": 2.6, "density_g_per_cm3": 3.98, "volume_Å3_per_atom": 12.75, "magnetic_order": "antiferromagnetic", "kind_of_order_is_decided_in_this_method": true, "net_moment_μB_per_formula_unit": 0.0, "dimensions_of_bonding": 3, "is_polar": false, "nearest_neighbours_Å": {"As–O": 1.64, "Mg–O": 1.93, "Mn–O": 2.06}, "neighbours": {"Mg1": "6 O (2 at 1.98, 2 at 2.08 and 2 at 2.21 Å) [MgO₆ octahedron, uneven bonds, angles 84 to 96°]", "Mg2": "5 O at 1.93 to 2.23 Å", "Mn1": "4 O (2 at 2.06 and 2 at 2.12 Å) [MnO₄ square, angles 79 to 101°]", "Mn2": "6 O (5 at 2.10 to 2.19 and 1 at 2.84 Å) [2 more O at 3.15 to 3.20 Å]", "As1 and As2": "4 O at 1.64 to 1.74 Å [AsO₄ tetrahedron, angles 102 to 116°]", "O1, O3, O4 and O5": "1 As at 1.68 to 1.73 Å, 1 Mn at 2.10 to 2.13 Å and 1 Mg at 2.06 to 2.21 Å", "O2 and O6": "1 As at 1.64 to 1.65 Å and 1 Mg at 1.93 to 1.98 Å", "O7": "1 As at 1.74 Å, 1 Mg at 2.10 Å and 2 Mn at 2.12 and 2.19 Å", "O8": "1 As at 1.70 Å, 2 Mn at 2.06 and 2.84 Å and 1 Mg at 2.23 Å"}, "shortest_distances_of_other_pairs_Å": {"Mg–Mn": 3.08, "Mn–As": 3.11, "Mn–Mn": 3.64}, "lowest_mixture_of_other_formulas": [{"formula": "Mg3(AsO4)2", "space_group": "I-4", "share_of_atoms": 0.5, "formation_energy_eV_per_atom": -2.324, "structure_is_from": "the Materials Project"}, {"formula": "Mn3(AsO4)2", "space_group": "P2_1/c", "share_of_atoms": 0.5, "formation_energy_eV_per_atom": -1.819}], "energy_above_that_mixture_meV_per_atom": 39}, "structure": {"cell": {"a": 8.512, "b": 5.188, "c": 16.191, "beta": 112.04}, "sites": [["Mg", "2a", 0, 0, 0], ["Mg", "4e", 0.3146, 0.0549, 0.2895], ["Mn", "2d", 0.5, 0, 0.5], ["Mn", "4e", 0.1968, 0.512, 0.3749], ["As", "4e", 0.0357, 0.0099, 0.6464], ["As", "4e", 0.4172, -0.0015, 0.1081], ["O", "4e", 0.0223, 0.6885, 0.6266], ["O", "4e", 0.0782, 0.1836, 0.5722], ["O", "4e", 0.1587, 0.5906, 0.8495], ["O", "4e", 0.182, 0.0968, 0.7476], ["O", "4e", 0.25, 0.5586, 0.5133], ["O", "4e", 0.3937, 0.5812, 0.7011], ["O", "4e", 0.4293, 0.2091, 0.9011], ["O", "4e", 0.4935, 0.7085, 0.8903]], "relaxed_in": "r²SCAN+U (U = 1.7 eV on Mn)", "before_relaxation": {"source": "a calculated one from the Materials Project", "space_group": "P2_1/c", "cell": {"a": 8.714, "b": 5.268, "c": 16.457, "beta": 112.44}, "sites": [["Mg", "2a", 0, 0, 0], ["Mg", "4e", 0.3167, 0.0516, 0.2896], ["Mn", "2d", 0.5, 0, 0.5], ["Mn", "4e", 0.1953, 0.5031, 0.3746], ["As", "4e", 0.0319, 0.0177, 0.6472], ["As", "4e", 0.4171, 0.004, 0.1075], ["O", "4e", 0.0225, 0.6939, 0.6292], ["O", "4e", 0.0724, 0.1871, 0.5715], ["O", "4e", 0.1626, 0.5989, 0.8497], ["O", "4e", 0.1799, 0.1095, 0.7481], ["O", "4e", 0.248, 0.5458, 0.5122], ["O", "4e", 0.3949, 0.5789, 0.7008], ["O", "4e", 0.4306, 0.2057, 0.9019], ["O", "4e", 0.4953, 0.7004, 0.8901]]}}, "notes_on_the_results": {"notes": ["Through its 6 O, Mg1 shares edges with 2 Mn, and corners with 6 As. Through its 5 O, Mg2 shares edges with 3 Mn, and corners with 5 As. Through its 4 O, Mn1 shares edges with 2 Mg, and corners with 4 Mn (Mn–O–Mn 95 to 120°) and 4 As. Through its 6 O, Mn2 shares edges with 3 Mg and 1 As, and corners with 2 Mn (Mn–O–Mn 95 to 120°) and 4 As. Through its 4 O, As1 shares corners with 4 Mg and 3 Mn. Through its 4 O, As2 shares an edge with 1 Mn, and corners with 4 Mg and 3 Mn.", "No other structure of this formula was found to lie lower.", "Occupations of the d shells' natural orbitals, out of 1 for each spin, with U = 1.7 eV on Mn: Mn1, majority 1.00 × 3, 0.99, 0.97 and minority 0.12, 0.04, 0.03 × 2, 0.02; Mn2, majority 1.00 × 2, 0.99 × 3 and minority 0.10, 0.06, 0.04, 0.03 × 2."]}, "run_times": {"relaxation_and_ground_state": ["The learned potential PET-OMat, first guess at the structure, which DFT may not use (52 atoms): 12 s on 4 vCPUs (Intel Xeon).", "r²SCAN+U single point, 6 runs (spin-polarised): from 40 s (52 atoms, 18 k-points) to 5.5 min (104 atoms, 9 k-points, light settings) on 4 vCPUs, summing to 12 min.", "r²SCAN+U single point, 23 runs (spin-polarised): from 11 s (52 atoms, 18 k-points, light settings) to 5.0 min (104 atoms, 30 k-points) on 16 vCPUs, summing to 19 min.", "r²SCAN+U relaxation (52 atoms, 18 k-points, spin-polarised, 6 steps): 43 s on 16 vCPUs (Intel Xeon).", "r²SCAN+U single point with band energies, 2 runs (104 atoms, 30 k-points, spin-polarised): 3.2 min (bands at 10 k-points) and 4.1 min (bands at 29 k-points) on 16 vCPUs (AMD EPYC).", "Together these used 8.0 vCPU-hours."]}}